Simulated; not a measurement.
{"material": "amorphous Zn₅₈Sn₃₁Mg₁₁ oxide", "nominal_atomic_percent": {"Mg": 4.76, "O": 56.71, "Sn": 13.42, "Zn": 25.11}, "how_its_cells_were_made": "The learned potential PET-MAD-S 1.6 cooled 6 melts of about 100 atoms (starting temperature 3100 to 4100 K) at 69 to 90 K/ps, with its pressure corrected to DFT's, to 45% of their starting temperature, and then to 300 K in a few ps. VASP, in r²SCAN+rVV10 without spin, then relaxed each glass's atoms and volume at 0 K. Springs kept the hot anions from pairing. So fast a quench leaves more disorder than a real glass has, and the composition may really crystallise or unmix.", "cell": "Number 1 of 6. One cell's values scatter about the glass's.", "atoms_in_the_cell": {"Mg": 5, "O": 56, "Sn": 13, "Zn": 25}, "structure": {"method": "A learned potential's quench, last relaxed in r²SCAN+rVV10 by our DFT code.", "cubic_cell_side_angstrom": 10.674, "positions_angstrom": {"Mg": [[8.55, 2.69, 8.4], [7.29, 9.43, 4.47], [4.75, 2.47, 7.91], [2.6, 8.47, 7.97], [3.43, 4.47, 5.75]], "O": [[4.72, 6.86, 7.98], [0.17, 5.22, 2.28], [6.54, 0.66, 0.75], [1.69, 9.13, 6.25], [4.01, 3.3, 4.17], [9.61, 8.5, 7.14], [0.52, 9.93, 2.79], [7.35, 9.06, 2.3], [8.51, 3.25, 6.45], [7.55, 5.22, 3.74], [2.01, 1.04, 7.93], [1.16, 9.34, 9.17], [3.22, 8.88, 3.02], [1.81, 4.65, 9.91], [8.13, 4.67, 9.06], [9.53, 3.12, 3.91], [5.48, 4.73, 6.01], [1.16, 7.23, 4.4], [3.27, 7.34, 10.11], [7.06, 9.54, 6.58], [6.59, 2.39, 3.76], [4.35, 8.62, 6.11], [0.68, 1.75, 10.13], [2.37, 10.38, 0.64], [4.9, 1.35, 6.33], [1.86, 6.6, 7.72], [3.74, 2.02, 9.67], [4.28, 9.61, 8.6], [9.11, 0.91, 1.94], [6.52, 2.83, 8.43], [9.54, 9.39, 10.56], [0.39, 1.61, 5.37], [5.9, 3.41, 1.15], [1.55, 4.19, 4.98], [4.83, 5.11, 10.06], [4.8, 8.9, 0.76], [8.68, 0.27, 4.8], [8.77, 3.33, 1.0], [10.09, 5.62, 6.22], [7.14, 7.86, 9.53], [1.23, 7.67, 1.39], [3.27, 3.89, 7.68], [2.82, 0.7, 4.49], [3.65, 6.33, 5.01], [9.21, 0.88, 8.17], [5.66, 10.37, 4.02], [8.25, 6.16, 1.34], [10.28, 6.52, 9.75], [7.29, 6.46, 6.76], [6.34, 7.63, 4.45], [5.31, 6.54, 2.0], [4.16, 1.14, 2.24], [8.94, 7.59, 3.85], [0.28, 3.53, 7.81], [2.86, 5.62, 1.93], [1.13, 1.81, 2.53]], "Sn": [[2.45, 0.15, 2.57], [10.17, 0.99, 3.62], [2.87, 8.19, 4.88], [5.41, 6.82, 6.01], [7.13, 7.12, 2.69], [9.01, 4.6, 2.47], [4.82, 1.42, 4.3], [3.52, 7.49, 1.52], [5.18, 8.1, 9.62], [10.44, 3.61, 5.82], [0.7, 9.36, 0.51], [3.31, 5.62, 8.88], [1.88, 2.85, 8.93]], "Zn": [[4.91, 1.83, 0.52], [3.12, 0.17, 9.53], [0.16, 5.46, 8.23], [5.63, 10.1, 2.08], [2.14, 2.73, 3.87], [8.54, 6.36, 5.28], [7.05, 4.53, 7.33], [8.8, 10.43, 6.75], [7.72, 8.1, 7.68], [5.26, 10.2, 6.79], [8.1, 10.16, 0.87], [10.62, 7.95, 3.07], [1.77, 0.44, 6.14], [4.6, 4.8, 1.35], [1.67, 5.52, 3.51], [7.34, 2.12, 1.82], [0.23, 0.41, 8.7], [5.92, 4.2, 4.17], [0.85, 5.82, 0.55], [0.35, 7.43, 6.24], [7.9, 2.1, 5.09], [10.14, 8.26, 8.95], [6.49, 4.0, 10.01], [8.32, 6.24, 10.09], [10.3, 2.16, 0.9]]}}, "density": {"method": "The volume that VASP's r²SCAN+rVV10 gave after the learned potential's quench.", "known_error": "It was 4% from the measured density (root mean square) in 45 oxide glasses and dense films.", "g_per_cm3": 5.73}, "thermal_conductivity": {"method": "Calculated by the harmonic theory of Allen and Feldman, in r²SCAN+rVV10 without spin, by our plane-wave PAW DFT code. That relaxed the cell's atoms again at its volume, to 0.003 eV/Å, and found its force constants by perturbation theory, at 500 eV and Γ. They were interpolated to 4×4×4 wavevectors, with the long-ranged forces of the Born charges. A mode's diffusivity sums its couplings to the others by the heat flux, and we gave that sum's delta function a Gaussian's standard deviation of 1 meV, which is four spacings of the lower half of the modes. The modes have Bose–Einstein statistics, and the structure is frozen at every temperature. Anharmonicity, the long free paths of sound waves, any electrons' heat and a film's interfaces are left out.", "known_error": "It usually reads low, and it failed its check on films. For about 55 bulk oxide glasses at room temperature, it gave a median 0.8 of the measured value, and 0.65 to 1.1 for eight in ten. About a quarter of those were measured as diffusivities, which we multiplied by our own heat capacities. For 19 oxide and nitride films the median was 0.8 too, but that range was 0.5 to 1.6, and it predicted the changes between one laboratory's films no better than assuming none. In–Zn and In–Ga–Zn oxides read 0.45 to 0.75, and no oxide of Hf or Zr could be checked. Other temperatures are nearly unchecked, and the cold values can be much lower still, as Si₃N₄'s was at 100 K.", "cautions": ["Some of these results are doubtful; see the notes after them."], "at_300_k_w_per_m_k": 0.821, "along_x_y_and_z_at_300_k_w_per_m_k": [0.858, 0.777, 0.829], "by_temperature_w_per_m_k": {"100 K": 0.47, "150 K": 0.613, "200 K": 0.71, "250 K": 0.776, "300 K": 0.821, "400 K": 0.876, "500 K": 0.906, "600 K": 0.923}, "notes_on_the_results": {"cautions": ["In this cell, some interpolated modes away from Γ are imaginary, and are left out."]}}, "dielectric_response": {"method": "Perturbation theory in r²SCAN+rVV10 by our DFT code, on a shifted 2×2×2 mesh, with the ions' part from the harmonic modes at Γ. One soft mode can dominate that part in a cell.", "known_error": "These weren't themselves checked against measurements. In 356 oxide cells both constants were a median 2% above those of a method in VASP, whose static constant erred by about 25% against measured oxides. That one was 1.6 to 1.8 times too high for five of nine films with much La or Zr, and only 0.4 to 0.6 of the four highest measured constants, those of Nb₂O₅, SrTa₂O₆, LaLuO₃ and a bismuth borate.", "electronic_dielectric_constant": 4.1, "static_dielectric_constant": 15.1, "mean_born_charges_e": {"Mg": 2.11, "O": -2.03, "Sn": 3.84, "Zn": 2.13}}, "run_times": ["r²SCAN+rVV10 relaxation, perturbation theory with a field and Allen–Feldman sums in our DFT code (99 atoms): 669 s on 16 vCPUs (AMD EPYC)."]}